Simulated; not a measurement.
{"formula": "Cs3Ca2I2Cl5", "space_group": "I4/mmm", "property": "orbital make-up of the electronic states", "method": {"name": "r²SCAN+rVV10, with Löwdin's projections of the states", "program": "our DFT code", "known_error": "In our tests on 61 crystals, our DFT code and VASP agreed within 0.05 eV on a centre and 1 point on a share nine times in ten, but another choice of orbitals often changes a share by 10 to 60% of itself, and typically moves a centre by 0.1 eV, or by 0.3 for an early metal's d and 0.7 for a metal's p."}, "notes": ["Our DFT code projects the states on free atoms' orbitals, made orthogonal by Löwdin's method, and our own script averages over energy, so counts and shares are approximate.", "A shell's centre is the mean energy of the middle 80% of its filled states, over all its element's atoms, and its marks are the means around their 10% and 90% points. Its count includes its share of the bonds, so a formally empty shell has one too.", "Energies are from the valence-band top, and states are counted down to −17 eV. A shell may have gaps between its marks, so its centre is a mean and needn't be a level. Weight in a distant band can pull a mark far out, and the centre too.", "The shares of the highest filled and the lowest empty state are means over any states that are degenerate with them. Those within 0.3 eV can differ, since a flatter band nearby can outweigh that state.", "The rest of the states lies in shells that aren't named, such as most elements' outer s, or in no orbital, as between the atoms. Most metals' empty p shells aren't projected on, so their neighbours' counts and shares take in part of that weight.", "The empty d shell of Ca is projected on for the shares, and not for the counts.", "The empty d shell of Cs isn't projected on, so the other atoms' shares take in part of that weight.", "The d shell of Ca is wide enough to take in part of the neighbours' states, so its weight in the filled states can be too high.", "These states are calculated without spin–orbit coupling, which would split Cs 5p and I 5p.", "The remaining notes are on the crystal's structure and ground state.", "The gap of a halide in r²SCAN+rVV10 is typically 25 to 35% too narrow, by our tests.", "With spin–orbit coupling a gap in r²SCAN+rVV10 is usually too narrow, so it needn't be nearer the real one than the gap without."], "structure": {"cell": {"a": 5.405, "c": 29.457}, "sites": [["Cs", "2a", 0, 0, 0], ["Cs", "4e", 0, 0, 0.1733], ["Ca", "4e", 0, 0, 0.4087], ["I", "4e", 0, 0, 0.3031], ["Cl", "2b", 0, 0, 0.5], ["Cl", "8g", 0, 0.5, 0.0887]], "relaxed_in": "r²SCAN+rVV10", "starting_structure": "a calculated one from the Alexandria database"}, "values": {"filled_shells": {"Cs 5p": {"electrons_per_atom": 6.0, "centre_eV": -6.76, "lower_mark_eV": -6.9, "upper_mark_eV": -6.6}, "I 5p": {"electrons_per_atom": 5.7, "centre_eV": -0.42, "lower_mark_eV": -1.0, "upper_mark_eV": -0.1}, "Cl 3p": {"electrons_per_atom": 5.8, "centre_eV": -2.09, "lower_mark_eV": -2.9, "upper_mark_eV": -1.4}}, "shares_within_0.3_eV_of_the_valence_band_top_percent": {"I 5p": 93, "Cl 3p": 3, "Ca 3d": 1, "the rest": 3}, "shares_within_0.3_eV_of_the_conduction_band_bottom_percent": {"Ca 3d": 80, "I 5p": 1, "Cl 3p": 1, "the rest": 18}, "shares_of_the_highest_filled_state_percent": {"I 5p": 96, "Ca 3d": 1, "Cl 3p": 1, "the rest": 2}, "shares_of_the_lowest_empty_state_percent": {"Ca 3d": 85, "the rest": 15}}, "ground_state": {"method": "r²SCAN+rVV10", "program": "our DFT code", "energy_above_hull_meV_per_atom": 0, "magnetic_order": "none"}, "notes_on_the_results": {"notes": ["The highest energy at which Cs 5p holds most of the states is −6.60 eV, and the next band begins 2.95 eV above that."]}, "run_times": {"this_property": ["Our DFT code, r²SCAN+rVV10 single point with density of states, 2 runs (12 atoms, 5×5×5 k-mesh, 11×11×11 k-mesh for the density of states): 19 to 37 s each on 16 vCPUs.", "Of these, the runs added for the analysis of the shells (methods run: r²SCAN+rVV10) used 9.9 vCPU-minutes.", "Of these, the runs added for the analysis of the band edges (methods run: r²SCAN+rVV10) used 5.1 vCPU-minutes.", "A calculation may also rest on runs that weren't added for it."]}}